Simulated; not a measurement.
{"material": "amorphous Ge₇₅Nb₁₈Bi₇ oxide", "family": "optical oxide films and glasses", "design": {"base": "Ge", "second": "Bi", "second_percent": 7, "third": "Nb", "third_percent": 18, "fourth": null, "fourth_percent": 0}, "nominal_atomic_percent": {"Bi": 2.29, "Ge": 24.55, "Nb": 5.89, "O": 67.27}, "method": "One cell of this glass, which learned potentials quenched from the melt and DFT then relaxed. One cell's values scatter about the glass's. Springs kept the hot anions from pairing. So fast a quench leaves more disorder than a real glass has, and the composition may really crystallise or unmix. VASP then calculated the cells in r²SCAN+rVV10 at one k-point, without spin. A cell counts as relaxed if no force is over 0.15 eV/Å. A learned potential proposes how the ions follow a strain or a field, and directions in which it slides are pinned. That can leave one cell's modulus a fifth too high. The moduli are Voigt's averages, an upper bound. Neighbours are counted within 1.32 times the cation's usual distance to its three nearest anions, and their means are over the cations. The mean bond length averages each kind of bond's median. The formation energy is from the elements' crystals and molecules, whose runs had their own cutoff and k-meshes, with no correction. The electrons' responses are plain r²SCAN's. The spectrum is of independent electrons on a finer mesh, with the empty bands raised by HSE06's shift. Tauc's line is fitted where α is 30,000 to 200,000 per cm, and no gap is given where it ends well below the cells' lowest transitions. The index is at 633 nm, from ε∞ in a finite field, with that spectrum's dispersion.", "check_against_measurements": {"summary": "Against measurements on dense films and bulk glasses of oxides and oxynitrides, this method's mean error, and its root-mean-square error in a change, were: density 1% low and 5% (45 cases); Young's modulus 18% low and 21% (29 cases); index 1% high and 3% (34 cases); dielectric constant κ 3% low and 37% (76 cases); Tauc gap 13% low and 23% (31 cases, and 1 with no value). Over amorphous materials of all sorts, they were 1% high and 2% for 50 bond lengths, and 1% high and 13% for 53 coordination numbers. No formation energy or thermal conductivity was compared.", "properties": {"density": {"bar": "met", "least_change_taken_as_resolved": "12%"}, "Young's modulus": {"bar": "missed, with an error in a change of 21% (23% among films), against a bar of 11% and 64% for predicting no change", "least_change_taken_as_resolved": "26%"}, "refractive index": {"bar": "missed, with an error in a change of 4.1% among films, against a bar of 3.5% and 19% for predicting no change", "least_change_taken_as_resolved": "7%"}, "dielectric constant κ": {"bar": "missed, with an error in a change of 37% (45% among films), against a bar of 15% and 90% for predicting no change", "least_change_taken_as_resolved": "57%"}, "Tauc gap": {"bar": "missed, with an error in a change of 23%, against a bar of 9% and 39% for predicting no change", "least_change_taken_as_resolved": "26%"}, "mean bond length": {"bar": "missed, with an error in a change of 2.7% among films, against a bar of 2% and 22% for predicting no change", "least_change_taken_as_resolved": "4%"}, "mean coordination number": {"bar": "missed, with an error in a change of 13% (15% among films), against a bar of 10% and 69% for predicting no change", "least_change_taken_as_resolved": "17%"}}}, "atoms_in_the_cell": {"Bi": 2, "Ge": 25, "Nb": 6, "O": 68}, "density_g_per_cm3": 4.059, "youngs_modulus_gpa": 48.642, "mean_coordination": 4.364, "mean_bond_length_angstrom": 1.817, "formation_energy_ev_per_atom": -1.924, "static_dielectric_constant": 8.791, "refractive_index": 1.77, "tauc_gap_ev": 4.813, "bulk_modulus_gpa": 29.434, "shear_modulus_gpa": 19.861, "electronic_dielectric_constant": 3.037, "hse06_gap_between_levels_at_gamma_ev": 4.73, "failures": [], "structure_from_the_learned_potential": {"cubic_cell_side_angstrom": 11.779, "positions_angstrom": {"Bi": [[9.652, 9.181, 5.208], [6.617, 11.361, 9.48]], "Ge": [[1.613, 5.322, 3.057], [4.489, 7.393, 8.013], [6.484, 3.023, 3.404], [1.568, 0.119, 7.188], [3.712, 9.95, 6.353], [7.882, 5.031, 6.643], [4.053, 4.751, 1.142], [10.164, 11.606, 7.444], [10.21, 9.15, 9.425], [10.378, 2.998, 7.122], [4.093, 10.254, 2.313], [1.592, 1.89, 11.155], [10.234, 0.886, 0.602], [10.831, 11.723, 2.958], [10.466, 3.127, 10.392], [8.719, 3.671, 1.426], [9.135, 3.769, 4.371], [7.228, 9.016, 2.837], [1.544, 7.987, 9.645], [8.579, 10.033, 0.02], [5.72, 6.242, 3.067], [1.352, 2.982, 8.29], [7.852, 4.666, 10.558], [7.553, 7.299, 8.685], [3.081, 7.907, 3.908]], "Nb": [[1.153, 4.938, 11.589], [3.914, 1.115, 4.642], [4.554, 3.853, 7.308], [0.928, 2.427, 4.733], [5.077, 2.588, 10.787], [3.122, 10.993, 10.813]], "O": [[2.591, 3.954, 7.527], [2.121, 0.963, 5.756], [1.489, 0.112, 11.086], [4.616, 7.095, 4.138], [5.253, 5.997, 1.397], [8.438, 9.465, 1.65], [2.787, 9.113, 5.127], [2.807, 7.568, 8.504], [9.706, 4.135, 2.775], [7.821, 9.518, 4.37], [5.765, 9.898, 2.55], [11.297, 3.306, 8.705], [4.418, 2.584, 5.951], [1.138, 6.587, 10.574], [4.485, 11.425, 5.809], [3.963, 10.771, 0.646], [3.228, 4.77, 2.698], [7.123, 7.261, 2.888], [3.11, 5.148, 11.536], [8.38, 5.031, 0.413], [4.553, 11.032, 9.593], [5.87, 7.604, 9.128], [9.041, 11.705, 11.51], [11.769, 8.498, 8.925], [11.751, 11.382, 6.743], [1.4, 3.075, 0.667], [0.729, 4.196, 4.038], [9.091, 10.786, 6.38], [1.717, 6.825, 3.952], [11.326, 1.621, 10.862], [3.44, 1.493, 10.923], [2.272, 9.341, 10.516], [9.632, 1.475, 7.601], [9.319, 4.374, 7.411], [5.341, 1.75, 3.572], [10.166, 10.863, 9.03], [9.465, 0.842, 2.328], [7.57, 6.704, 7.042], [4.682, 2.86, 8.875], [4.541, 5.82, 7.284], [7.794, 2.651, 4.499], [6.278, 1.227, 10.805], [9.864, 9.014, 11.127], [0.449, 2.71, 6.666], [1.658, 3.339, 10.026], [11.143, 4.583, 11.052], [10.395, 3.014, 5.286], [10.791, 10.245, 3.812], [0.826, 5.633, 1.525], [4.842, 8.807, 7.008], [1.681, 1.229, 8.532], [3.522, 11.541, 3.309], [2.568, 2.309, 3.863], [8.796, 3.331, 9.883], [7.067, 9.948, 10.919], [9.685, 2.612, 0.428], [8.501, 5.267, 5.009], [6.195, 4.181, 10.52], [2.519, 10.484, 7.548], [8.754, 8.587, 8.561], [8.254, 6.153, 9.766], [11.776, 1.106, 3.913], [4.718, 3.179, 0.802], [6.502, 4.058, 7.015], [11.578, 11.721, 1.335], [3.129, 8.795, 2.392], [7.195, 2.934, 1.81], [5.95, 4.657, 3.792]]}}, "structure_relaxed_by_dft": {"cubic_cell_side_angstrom": 11.664, "positions_angstrom": {"Bi": [[9.402, 9.084, 5.319], [6.695, 11.285, 9.479]], "Ge": [[1.532, 5.266, 3.066], [4.429, 7.261, 7.846], [6.393, 3.024, 3.437], [1.538, 0.111, 7.136], [3.678, 9.856, 6.278], [7.925, 5.021, 6.494], [3.995, 4.778, 1.147], [10.022, 11.564, 7.418], [10.099, 9.077, 9.309], [10.367, 3.018, 7.064], [4.008, 10.076, 2.211], [1.669, 1.924, 11.204], [10.042, 0.827, 0.567], [10.629, 11.518, 2.929], [10.308, 3.064, 10.297], [8.622, 3.704, 1.354], [9.126, 3.597, 4.254], [7.135, 8.879, 2.883], [1.499, 7.929, 9.443], [8.469, 9.797, 0.057], [5.636, 6.162, 3.178], [1.408, 2.954, 8.282], [7.801, 4.724, 10.392], [7.469, 7.295, 8.493], [2.965, 7.833, 3.903]], "Nb": [[1.102, 4.976, 11.496], [3.895, 1.073, 4.522], [4.643, 3.756, 7.206], [0.906, 2.324, 4.666], [5.113, 2.584, 10.695], [3.117, 10.942, 10.622]], "O": [[2.699, 3.866, 7.539], [2.125, 0.932, 5.699], [1.529, 0.156, 11.2], [4.531, 7.096, 4.183], [5.255, 5.947, 1.477], [8.385, 9.276, 1.709], [2.662, 9.082, 5.08], [2.739, 7.39, 8.325], [9.737, 3.968, 2.664], [7.603, 9.508, 4.419], [5.672, 9.698, 2.457], [11.25, 3.291, 8.677], [4.485, 2.527, 5.831], [1.028, 6.569, 10.419], [4.484, 11.295, 5.703], [3.965, 10.554, 0.53], [3.178, 4.807, 2.716], [7.091, 7.127, 3.052], [3.05, 5.269, 11.456], [8.386, 5.096, 0.348], [4.599, 11.009, 9.454], [5.787, 7.464, 8.989], [8.826, 11.499, 11.395], [11.614, 8.419, 8.692], [11.588, 11.344, 6.652], [1.443, 3.123, 0.797], [0.652, 4.105, 4.007], [8.869, 10.788, 6.402], [1.615, 6.737, 4.021], [11.179, 1.581, 10.841], [3.462, 1.474, 10.785], [2.207, 9.318, 10.256], [9.544, 1.557, 7.634], [9.452, 4.504, 7.214], [5.314, 1.681, 3.439], [10.114, 10.814, 9.005], [9.356, 0.922, 2.318], [7.575, 6.713, 6.834], [4.821, 2.729, 8.762], [4.551, 5.715, 7.077], [7.738, 2.538, 4.445], [6.319, 1.244, 10.85], [9.771, 8.823, 11.002], [0.519, 2.741, 6.613], [1.691, 3.334, 10.024], [10.998, 4.481, 11.047], [10.323, 2.783, 5.216], [10.559, 10.106, 3.891], [0.749, 5.651, 1.548], [4.811, 8.691, 6.878], [1.678, 1.183, 8.507], [3.463, 11.401, 3.19], [2.564, 2.305, 3.801], [8.711, 3.413, 9.622], [6.958, 9.698, 10.825], [9.298, 2.503, 0.268], [8.486, 5.136, 4.822], [6.137, 4.244, 10.449], [2.499, 10.367, 7.506], [8.621, 8.637, 8.393], [8.236, 6.187, 9.571], [0.078, 0.995, 3.75], [4.587, 3.185, 0.775], [6.607, 4.015, 7.006], [11.256, 11.338, 1.273], [2.999, 8.648, 2.339], [7.032, 3.189, 1.82], [5.779, 4.593, 3.972]]}}, "run_times": ["melt and quench on the learned potential PET-MAD-S 1.6 (with VASP's single points, to correct its pressure), 6 runs (97 to 101 atoms): 6,207 to 7,832 s each on 4 vCPUs (AMD EPYC).", "r²SCAN+rVV10 relaxation in VASP, 6 runs (97 to 101 atoms): 1,053 to 3,603 s each on 16 vCPUs (AMD EPYC, Intel Xeon).", "r²SCAN response to a field in VASP, 4 runs (97 to 101 atoms): 2,639 to 4,240 s each on 16 vCPUs (AMD EPYC, Intel Xeon).", "r²SCAN+rVV10 force constants in VASP, 4 runs (97 to 101 atoms): 1,643 to 2,216 s each on 16 vCPUs (AMD EPYC, Intel Xeon).", "r²SCAN+rVV10 elastic constants in VASP, 6 runs (97 to 101 atoms): 2,026 to 3,135 s each on 16 vCPUs (AMD EPYC, Intel Xeon).", "HSE06 levels in VASP, 4 runs (97 to 101 atoms): 282 to 354 s each on 16 vCPUs (AMD EPYC, Intel Xeon).", "r²SCAN optical spectrum in VASP, 4 runs (97 to 101 atoms): 809 to 1,675 s each on 16 vCPUs (AMD EPYC, Intel Xeon).", "r²SCAN response to a field in VASP (again, by damped steps, as the Born charges had missed their sum rule) (98 atoms): 5,248 s on 16 vCPUs (AMD EPYC)."]}